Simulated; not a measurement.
{"formula": "Sm3ONSe2", "space_group": "C2/m", "property": "relaxed structure and formation energy", "method": {"name": "r²SCAN", "program": "our DFT code", "known_error": "On compounds of trivalent lanthanides with 4f in the core in our tests, it missed measured volumes by 1.5% and five formation enthalpies by 0.1 eV per atom on average. Its competing phases and elements may have used any of our builds. Put on one zero, their energies agreed within 0.13 meV per atom in nine of ten, but about one magnetic run in fifty ended in another state."}, "notes": ["A learned potential took the relaxation's first steps, and DFT finished it. No distortion of lower symmetry was looked for, except any that an order of spins or orbitals brings, so the crystal may be unstable against one.", "The hull is built from a list of measured and predicted phases of these elements, in the same method. Most of those were relaxed by a learned potential and then loosely by DFT, which in a few left the potential's cell as it was.", "A label such as Sm1 counts that element's sites, in the structure's order.", "Our list of phases has no other structure of this formula, so none was compared.", "Sm is calculated as trivalent, with its 4f electrons held in the core, so their moment and levels are left out. Its PAW file is pslibrary's, regenerated with an added f projector that was set by agreement with VASP.", "The gap in r²SCAN is usually too narrow, unless a real 4f level lies inside it."], "structure": {"cell": {"a": 15.813, "b": 3.998, "c": 9.922, "beta": 97.81}, "sites": [["Sm", "4i", 0.046, 0, 0.261], ["Sm", "4i", 0.1962, 0, 0.6744], ["Sm", "4i", 0.3913, 0, 0.0537], ["O", "4i", 0.4639, 0, 0.8609], ["N", "4i", 0.0968, 0, 0.8118], ["Se", "4i", 0.2129, 0, 0.1503], ["Se", "4i", 0.3711, 0, 0.5269]], "relaxed_in": "r²SCAN", "before_relaxation": {"source": "a calculated one from the Open Quantum Materials Database", "space_group": "C2/m", "cell": {"a": 15.805, "b": 3.996, "c": 9.904, "beta": 97.36}, "sites": [["Sm", "4i", 0.0449, 0, 0.2625], ["Sm", "4i", 0.1977, 0, 0.6732], ["Sm", "4i", 0.3907, 0, 0.0538], ["O", "4i", 0.4642, 0, 0.8599], ["N", "4i", 0.0977, 0, 0.8116], ["Se", "4i", 0.2123, 0, 0.1498], ["Se", "4i", 0.3719, 0, 0.5263]]}}, "values": {"formation_energy_eV_per_atom": -2.525, "energy_above_hull_meV_per_atom": 2, "band_gap_eV": 2.35, "gap_is_direct": false, "least_direct_gap_eV": 2.39, "density_g_per_cm3": 6.83, "volume_Å3_per_atom": 22.2, "magnetic_order_without_4f_moments": "none", "dimensions_of_bonding": 3, "is_polar": false, "nearest_neighbours_Å": {"Sm–N": 2.22, "Sm–O": 2.33, "Sm–Se": 2.9}, "neighbours": {"Sm1": "1 N at 2.28 Å, 2 O at 2.33 Å and 3 Se (1 at 2.99 and 2 at 3.06 Å)", "Sm2": "1 N at 2.22 Å and 5 Se (2 at 2.90, 2 at 2.92 and 1 at 3.30 Å) [SmNSe₅ octahedron, uneven bonds, angles 84 to 101°]", "Sm3": "2 O at 2.33 and 2.36 Å, 2 N at 2.40 Å and 3 Se (1 at 3.10 and 2 at 3.15 Å)", "O": "4 Sm (3 at 2.33 and 1 at 2.36 Å)", "N": "4 Sm (1 at 2.22, 1 at 2.28 and 2 at 2.40 Å)", "Se1": "6 Sm at 2.90 to 3.15 Å", "Se2": "5 Sm (2 at 2.92, 2 at 3.06 and 1 at 3.30 Å)"}, "shortest_distances_of_other_pairs_Å": {"Sm–Sm": 3.58}, "lowest_mixture_of_other_formulas": [{"formula": "Sm4N2Se3", "space_group": "C2/m", "share_of_atoms": 0.643, "formation_energy_eV_per_atom": -2.061, "structure_is_by_analogy": true}, {"formula": "Sm2O2Se", "space_group": "P-3m1", "share_of_atoms": 0.357, "formation_energy_eV_per_atom": -3.365, "structure_is_from": "the Materials Project"}], "energy_above_that_mixture_meV_per_atom": 2}, "notes_on_the_results": {"notes": ["Through its 2 O, 1 N and 3 Se, Sm1 shares edges with 9 Sm, and corners with 4 Sm (Sm–N/Se–Sm 124 to 177°). Through its 1 N and 5 Se, Sm2 shares edges with 10 Sm, and corners with 5 Sm (Sm–N/Se–Sm 124 to 176°). Through its 2 O, 2 N and 3 Se, Sm3 shares edges with 12 Sm, and corners with 3 Sm.", "The formation energy is relative to rhombohedral Sm (with weak antiferromagnetic 5d moments in r²SCAN; another order or stacking of that metal may lie slightly lower), O₂ molecules, N₂ molecules and trigonal Se.", "The relaxed crystal is itself among the listed phases, one built by analogy with a form of Gd₃ONSe₂.", "Formation energies here have false steps from one lanthanide to the next. In our tests against measurement, and relative to La₂O₃, the sesquioxides in plain r²SCAN are bound too weakly by 0.4 eV for each Pr, 0.25 for Nd and 0.1 for Sm, and too strongly for Tb to Tm. The steps are smaller in alloys. The energy above the hull mostly cancels these steps. These calculations overstate the lanthanides' contraction. In our r²SCAN tests against measured cells, insulators' volumes were typically 2% too large with Pr or Nd and 1 to 2% too small with Dy to Tm, against 0.5% too large with Y, La or Lu. Sm's empty 4f level may really lie below the conduction band, and narrow the gap.", "No moments survive from a start with parallel spins.", "The band gap is indirect, from the zone-boundary point k = (0, 0, 0.5) to the zone-boundary point k = (1, 0, 0). The least direct gap lies at the zone-boundary point k = (1, 0, 0). Here k is in the reciprocal axes of the conventional cell."]}, "run_times": {"relaxation_and_ground_state": ["The learned potential PET-OMat, first guess at the structure, which DFT may not use (14 atoms): 8 s on 4 vCPUs (Intel Xeon).", "Our DFT code, r²SCAN single point (14 atoms, 36 k-points, spin-polarised): 32 s on 4 vCPUs (Intel Xeon).", "Our DFT code, r²SCAN single point (14 atoms, 144 k-points): 12 s on 16 vCPUs (Intel Xeon).", "Our DFT code, r²SCAN relaxation (14 atoms, 36 k-points, 6 steps): 12 s on 16 vCPUs (Intel Xeon).", "Our DFT code, r²SCAN single point with band energies (14 atoms, 36 k-points, bands at 99 k-points): 15 s on 16 vCPUs (Intel Xeon).", "Our DFT code, r²SCAN single point with band energies, 2 runs (14 atoms, 36 k-points): 26 s (bands at 10 k-points) and 29 s (bands at 36 k-points) on 4 vCPUs (Intel Xeon).", "Together these used 17 vCPU-minutes."]}}